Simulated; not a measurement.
{"formula": "NiF2", "space_group": "P4_2/mnm", "property": "relaxed structure and ground state", "method": {"name": "r²SCAN+rVV10", "program": "dft", "in_general": "The crystal is relaxed with density functional theory in a plane-wave PAW code, using r²SCAN+rVV10, with spin. That is r²SCAN, a meta-GGA functional, with the nonlocal rVV10 term for dispersion forces. DFT starts from a learned potential's guess (PET-MAD or PET-OMat) where that lies near the starting structure, and from the starting structure too where the guess goes far. A few collinear magnetic orders are tried wherever a moment survives, and the relaxation keeps the starting symmetry unless such an order lowers it. All this is at 0 K, for perfectly ordered crystals, without zero-point energy, spin–orbit coupling or a Hubbard U."}, "values": {"volume_Å3_per_atom": 10.9, "density_g_per_cm3": 4.91, "formation_energy_eV_per_atom": -2.276, "cohesive_energy_eV_per_atom": 4.5, "band_gap_eV": 3.04, "least_direct_gap_eV": 3.1, "magnetic_order": "antiferromagnetic", "net_spin_moment_μB_per_formula_unit": 0.0, "largest_atomic_spin_moment_μB": 1.7}, "structure": {"cell": {"a": 4.627, "c": 3.055}, "sites": [["Ni", "2a", 0, 0, 0], ["F", "4f", 0.3027, 0.3027, 0]], "relaxed_in": "r²SCAN+rVV10", "starting_structure": "a measured one from the Crystallography Open Database", "before_relaxation": {"space_group": "P4_2/mnm", "cell": {"a": 4.65, "c": 3.084}, "sites": [["Ni", "2a", 0, 0, 0], ["F", "4f", 0.3036, 0.3036, 0]]}}, "measured": ["Measured at an unlisted temperature: a = 4.650 Å and c = 3.084 Å (Costa et al., Acta Crystallographica B, 1993; COD 2100985). The relaxed volume is 1.9% smaller. In the measured cell, the relaxed fractional coordinates put every atom within 0.01 Å of its measured place."], "notes_on_the_results": {"notes": ["Relaxed NiF₂: space group P4_2/mnm, 6 atoms in the primitive cell, 10.90 Å³ per atom, 4.91 g/cm³", "Neighbours: Ni has 6 F (2 at 1.98 and 4 at 2.00 Å) [NiF₆ octahedron, angles 80 to 100°]. F has 3 Ni (1 at 1.98 and 2 at 2.00 Å). The shortest Ni–Ni distance is 3.05 Å.", "Formation energy: −2.276 eV per atom, from ferromagnetic fcc Ni (space group Fm-3m) and F₂ molecules.", "Cohesive energy: 4.50 eV per atom, from free atoms. The elements' own are Ni 4.91, F 0.89. The calculated values leave out spin–orbit coupling.", "Magnetism: antiferromagnetic, with no net moment. Spins are parallel out to 3.05 Å, and opposed in all of the Ni–Ni pairs at 3.61 Å and in none at 4.63 Å. The spins form alternating (100) layers, 2.3 Å apart. The moments within atomic spheres, whose radii are about 0.4 of each atom's shortest bond and so grow with it, are Ni ±1.70, F ±0.04 μB.", "This is the lowest state found from ten collinear starts. On the structure relaxed from parallel spins, rougher runs with fewer k-points give the states these energies in meV per Ni, by the share of Ni–Ni pairs that are opposed: this order (none at 3.07 Å, all at 3.61 Å and none at 4.62 Å), −32; half at 3.07 Å, 3/4 at 3.61 Å and 1/4 at 4.62 Å, −26; all at 3.07 Å, half at 3.61 Å and half at 4.62 Å, −18.7; all at 3.07 Å, half at 3.61 Å and none at 4.62 Å, −17.9; parallel, 0. With each relaxed and with the full k-points, this state lies 33 meV per Ni below parallel spins. The list leaves out further states, from −17.3 up.", "Band gap (r²SCAN+rVV10): 3.04 eV, indirect, from Γ to M. The least direct gap is 3.10 eV, at M."]}, "run_times": {"this_calculation": ["r²SCAN+rVV10 single point, 15 runs: from 2 s (6 atoms, 90 k-points, light settings) to 24 s (6 atoms, 588 k-points, spin-polarised) on 4 vCPUs, summing to 2.6 min.", "r²SCAN+rVV10 single point (24 atoms, 32 k-points, spin-polarised, light settings): 8 s on 16 vCPUs (AMD EPYC).", "r²SCAN+rVV10 relaxation (6 atoms, 128 k-points, spin-polarised, 6 steps): 24 s on 4 vCPUs (AMD EPYC).", "r²SCAN+rVV10 relaxation (6 atoms, 588 k-points, spin-polarised, 4 steps): 69 s on 16 vCPUs (Intel Xeon).", "r²SCAN+rVV10 single point with band energies (6 atoms, 588 k-points, bands at 168 k-points, spin-polarised): 17 s on 16 vCPUs (Intel Xeon).", "r²SCAN+rVV10 single point with band energies (6 atoms, 588 k-points, bands at 24 k-points, spin-polarised): 21 s on 4 vCPUs (Intel Xeon).", "Together these used 38 vCPU-minutes."]}}